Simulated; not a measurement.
{"material": "amorphous Ge₃₇Se₄₉Te₁₄", "family": "infrared chalcogenide glasses", "design": {"base": "Se", "second": "Ge", "second_percent": 37, "third": "Te", "third_percent": 14, "fourth": null, "fourth_percent": 0}, "nominal_atomic_percent": {"Ge": 37.0, "Se": 49.0, "Te": 14.0}, "method": "A learned potential (a NEP) cooled 6 melts of about 100 atoms (starting temperature 1200 K) at 0.7 K/ps, under 0.3 GPa, and another, PET-MAD, annealed them. r²SCAN+rVV10 then relaxed each glass's atoms and volume at 0 K. The melts were cooled under a load, which was chosen to bring six trial glasses near their measured densities. So fast a quench leaves more disorder than a real glass has, and the composition may really crystallise or unmix. VASP then calculated the cells in r²SCAN+rVV10 at one k-point, without spin. A cell counts as relaxed if no force is over 0.15 eV/Å. A learned potential proposes how the ions follow a strain or a field, and directions in which it slides are pinned. That can leave one cell's modulus a fifth too high. The moduli are Voigt's averages, an upper bound. Neighbours are counted within 0.4 Å of the sum of their covalent radii but not across four-membered rings, and their means are over the atoms. The mean bond length averages each kind of bond's median. The formation energy is from the elements' crystals and molecules, whose runs had their own cutoff and k-meshes, with no correction. The electrons' responses are plain r²SCAN's. The spectrum is of independent electrons on a finer mesh, with the empty bands raised by HSE06's shift. Tauc's line is fitted where α is 100,000 to 400,000 per cm. The index is at 1550 nm, from that spectrum alone. The index leaves out the defects' absorption, below the Tauc gap or under 0.25 eV in r²SCAN. A nearly gapless cell's index can be a fifth from the others'.", "check_against_measurements": {"summary": "Against measurements on chalcogenide films and glasses, this method's mean error, and its root-mean-square error in a change, were: density 3% low and 4% (32 cases, and 1 with no value); Young's modulus 14% low and 20% (32 cases); index 7% high and 11% (18 cases); dielectric constant κ 4% high and 24% (8 cases, and 2 with no value); Tauc gap 22% low and 29% (27 cases). Over amorphous materials of all sorts, they were 1% high and 2% for 50 bond lengths, and 1% high and 13% for 53 coordination numbers. Between like materials the Tauc gap did no better than predicting no change. There were too few cases to judge dielectric constant κ. No formation energy or thermal conductivity was compared.", "properties": {"density": {"bar": "met", "least_change_taken_as_resolved": "10%"}, "Young's modulus": {"bar": "missed, with an error in a change of 20%, against a bar of 13% and 44% for predicting no change", "least_change_taken_as_resolved": "22%"}, "refractive index": {"bar": "missed, with an error in a change of 11%, against a bar of 3.5% and 22% for predicting no change", "least_change_taken_as_resolved": "13%"}, "mean bond length": {"bar": "missed, with an error in a change of 2.7% among films, against a bar of 2% and 22% for predicting no change", "least_change_taken_as_resolved": "4%"}, "mean coordination number": {"bar": "missed, with an error in a change of 13% (15% among films), against a bar of 10% and 69% for predicting no change", "least_change_taken_as_resolved": "17%"}}, "failed": {"Tauc gap, between like materials": "an error in a change of 29%, against a bar of 9% and 24% for predicting no change"}}, "remarks": ["Tauc's line is fitted to the cells' mean r²SCAN spectrum of independent electrons, raised by that much, where α is 100,000 to 400,000 cm⁻¹."], "density_g_per_cm3": {"mean": 4.585, "standard_error": 0.041, "cells": 6}, "youngs_modulus_gpa": {"mean": 20.392, "standard_error": 0.851, "cells": 6}, "refractive_index": {"mean": 2.994, "standard_error": 0.09, "cells": 4}, "static_dielectric_constant": {"mean": 12.128, "standard_error": 1.102, "cells": 3}, "tauc_gap_ev": {"mean": 0.999, "standard_error": 0.138, "cells": 4}, "mean_coordination": {"mean": 2.72, "standard_error": 0.01, "cells": 6}, "mean_bond_length_angstrom": {"mean": 2.446, "standard_error": 0.004, "cells": 6}, "formation_energy_ev_per_atom": {"mean": -0.137, "standard_error": 0.004, "cells": 6}, "reuss_lower_bound_on_youngs_modulus_gpa": 18.374, "neighbours": {"Ge": {"Ge": {"number": 0.252, "median_distance_angstrom": 2.518}, "Se": {"number": 2.757, "median_distance_angstrom": 2.391}, "Te": {"number": 0.725, "median_distance_angstrom": 2.624}}, "Se": {"Ge": {"number": 2.082, "median_distance_angstrom": 2.391}, "Te": {"number": 0.027, "median_distance_angstrom": 2.55}}, "Te": {"Ge": {"number": 1.917, "median_distance_angstrom": 2.624}, "Se": {"number": 0.095, "median_distance_angstrom": 2.55}, "Te": {"number": 0.167, "median_distance_angstrom": 2.777}}}, "spectrum": {"note": "Near and below the gap it includes the defect states that so fast a quench leaves.", "photon_energy_ev": [0.5, 1.0, 1.5, 2.0, 2.5, 3.0, 3.5, 4.0], "epsilon_2": [0.0, 0.511, 1.911, 3.834, 5.53, 6.484, 6.964, 7.889]}, "notes_on_the_results": {"remarks": ["Cell 2 gave no response to a field. Its ε∞ was very uneven or far too large, as a level in the gap can make it, and is left out.", "HSE06's highest filled and lowest empty levels at Γ, which may be a defect's, lie 1.48, 0.97, 0.97, 1.21 eV apart in the cells. It puts the six levels on each side of the gap 0.44 eV further apart, on average, than r²SCAN does.", "The cells' own indices are 2.737, 3.123, 3.134, 2.964, and those cells' mean density is 4.586 g/cm³."]}, "run_times": ["melt and quench on a learned NEP in LAMMPS, and an anneal on PET-MAD-S 1.6, 6 runs (100 atoms): 724 to 750 s each on 4 vCPUs (Intel Xeon).", "r²SCAN+rVV10 relaxation in VASP, 6 runs (100 atoms): 567 to 2,124 s each on 16 vCPUs (AMD EPYC, Intel Xeon).", "r²SCAN response to a field in VASP, 4 runs (100 atoms): 1,152 to 2,953 s each on 16 vCPUs (AMD EPYC, Intel Xeon).", "r²SCAN+rVV10 force constants in VASP, 4 runs (100 atoms): 551 to 948 s each on 16 vCPUs (AMD EPYC, Intel Xeon).", "r²SCAN+rVV10 elastic constants in VASP, 6 runs (100 atoms): 858 to 1,275 s each on 16 vCPUs (AMD EPYC, Intel Xeon).", "HSE06 levels in VASP, 4 runs (100 atoms): 201 to 337 s each on 16 vCPUs (AMD EPYC, Intel Xeon).", "r²SCAN optical spectrum in VASP, 4 runs (100 atoms): 471 to 661 s each on 16 vCPUs (AMD EPYC, Intel Xeon)."]}